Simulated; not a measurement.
{"formula": "CuIn2PuO8", "space_group": "P-1", "property": "relaxed structure and formation energy", "method": {"name": "r²SCAN+U (U = 3 eV on Cu)", "program": "dft", "known_error": "On oxides, oxysalts and halides of mono- and divalent Cu in our tests, each left out of the fit of its elements' energies, it missed measured formation enthalpies by 0.02 eV per atom on average."}, "notes": ["A learned potential took the relaxation's first steps, and DFT finished it. No distortion of lower symmetry was looked for, except any that an order of spins or orbitals brings, so the crystal may be unstable against one.", "The values with spin–orbit coupling rest on a further run, with no atom moved and the spins started along c. All the others leave it out. With Pa to Cm we haven't tested the coupling's effect on the formation energy against measurement, and it can differ much between functionals and between programs.", "The hull is built from a list of measured and predicted phases of these elements, in the same method. Most of those were relaxed by a learned potential and then loosely by DFT, which in a few left the potential's cell as it was.", "The energies of the metals with a U, and of O₂, F₂ and Cl₂, each have a shift that is fitted to measured formation enthalpies.", "The density takes Pu's mass number as 244.", "A label such as O1 counts that element's sites, in the structure's order.", "Our list of phases has no other structure of this formula, so none was compared.", "A partly filled 5f shell has several states in r²SCAN, and a calculation can end in one that is up to 0.1 eV per atom above the lowest, with another gap and another ranking of the magnetic orders.", "The moments on plutonium are the spins alone, without the orbital moment, which opposes the spin and is usually as large or larger. The real moments on plutonium, and their order, may be quite different, or they may vanish.", "Plutonium has no stable isotope, so this crystal is radioactive.", "Its gap is called direct or indirect in the zone of the magnetic cell, which is twice as large as the crystal's primitive cell and folds its bands. r²SCAN puts the filled 5f levels of plutonium too high and the empty ones too low, so the real gap may be much wider than r²SCAN's, as it was by 1.5 to 2 eV in our tests of three dioxides.", "r²SCAN+U can choose the wrong magnetic order, or give one to a crystal that really has none."], "structure": {"cell": {"a": 4.812, "b": 4.846, "c": 6.618, "alpha": 84.51, "beta": 84.18, "gamma": 85.11}, "sites": [["Cu", "1a", 0, 0, 0], ["In", "2i", 0.4611, 0.4613, 0.769], ["Pu", "1b", 0, 0, 0.5], ["O", "2i", 0.1691, 0.1553, 0.7602], ["O", "2i", 0.2194, 0.1991, 0.3073], ["O", "2i", 0.2812, 0.7067, 0.0024], ["O", "2i", 0.2956, 0.6851, 0.501]], "relaxed_in": "r²SCAN+U (U = 3 eV on Cu)", "before_relaxation": {"source": "a calculated one from the Alexandria database", "space_group": "P-1", "cell": {"a": 4.865, "b": 4.926, "c": 6.679, "alpha": 84.73, "beta": 84.34, "gamma": 85.11}, "sites": [["Cu", "1a", 0, 0, 0], ["In", "2i", 0.4612, 0.4613, 0.7677], ["Pu", "1b", 0, 0, 0.5], ["O", "2i", 0.1727, 0.1477, 0.7594], ["O", "2i", 0.2277, 0.1935, 0.3079], ["O", "2i", 0.2737, 0.6983, 0.0049], ["O", "2i", 0.2882, 0.6791, 0.5017]]}}, "values": {"formation_energy_eV_per_atom": -1.76, "energy_above_hull_meV_per_atom": 104, "band_gap_eV": 0.51, "gap_is_direct": true, "least_direct_gap_eV": 0.51, "density_g_per_cm3": 7.25, "volume_Å3_per_atom": 12.7, "magnetic_order": "antiferromagnetic", "kind_of_order_is_decided_in_this_method": true, "net_moment_μB_per_formula_unit": 0.0, "formation_energy_with_spin_orbit_eV_per_atom": -1.808, "band_gap_with_spin_orbit_eV": 0.51, "dimensions_of_bonding": 3, "is_polar": false, "nearest_neighbours_Å": {"Cu–O": 1.83, "Pu–O": 1.83, "In–O": 2.11}, "neighbours": {"Cu": "4 O (2 at 1.83 and 2 at 1.88 Å) [CuO₄ square]", "In": "6 O at 2.11 to 2.33 Å [InO₆ octahedron, uneven bonds, angles 72 to 104°]", "Pu": "6 O (2 at 1.83, 2 at 2.00 and 2 at 2.20 Å) [PuO₆ octahedron, uneven bonds, angles 85 to 95°]", "O1": "1 Cu at 1.83 Å, 1 In at 2.14 Å and 1 Pu at 2.20 Å", "O2": "1 Pu at 1.83 Å and 1 In at 2.33 Å", "O3": "1 Cu at 1.88 Å and 2 In at 2.11 Å", "O4": "1 Pu at 2.00 Å and 2 In at 2.17 and 2.18 Å"}, "shortest_distances_of_other_pairs_Å": {"In–In": 3.18, "Cu–Pu": 3.31, "Cu–In": 3.43, "In–Pu": 3.71}, "lowest_mixture_of_other_formulas": [{"formula": "In2O3", "space_group": "Ia-3", "share_of_atoms": 0.417, "formation_energy_eV_per_atom": -1.94, "structure_is_from": "the Materials Project"}, {"formula": "PuO2", "space_group": "Fm-3m", "share_of_atoms": 0.25, "formation_energy_eV_per_atom": -3.679, "structure_is_from": "the Materials Project"}, {"formula": "CuO", "space_group": "C2/c", "share_of_atoms": 0.167, "formation_energy_eV_per_atom": -0.813, "structure_is_from": "the Materials Project"}, {"formula": "O2", "share_of_atoms": 0.167}], "energy_above_that_mixture_meV_per_atom": 104}, "notes_on_the_results": {"notes": ["Through its 4 O, Cu shares corners with 6 In and 2 Pu. Through its 6 O, In shares edges with 2 In, and corners with 3 Cu and 4 Pu. Through its 6 O, Pu shares corners with 2 Cu and 8 In.", "The formation energy is relative to Cu's fitted energy, tetragonal In, distorted δ-Pu (not its usual form, antiferromagnetic in r²SCAN, unlike the real metal) and O₂'s fitted energy.", "Occupations of the d shells' natural orbitals, out of 1 for each spin, with U = 3 eV on Cu: Cu, 1.00, 0.99 × 2, 0.98, 0.62 in both spins.", "Spin–orbit coupling changes the gap by at most a third, and on average narrows the direct gaps by under a third of the least one, so the bands are taken not to be inverted by it."]}, "run_times": {"relaxation_and_ground_state": ["The learned potential PET-OMat, first guess at the structure, which DFT may not use (12 atoms): 9 s on 4 vCPUs (AMD EPYC).", "r²SCAN+U single point, 5 runs (12 atoms): from 9 s (75 k-points, light settings) to 58 s (64 k-points, spin-polarised) on 4 vCPUs, summing to 2.0 min.", "r²SCAN+U single point, 19 runs (spin-polarised): from 9 s (12 atoms, 96 k-points, light settings) to 68 s (24 atoms, 48 k-points, light settings) on 16 vCPUs, summing to 10 min.", "r²SCAN+U relaxation, 2 runs (12 atoms, spin-polarised): 74 s (256 k-points, 2 steps) and 4.8 min (120 k-points, 16 steps) on 16 vCPUs (Intel Xeon).", "r²SCAN+U single point with band energies, 4 runs (24 atoms, spin-polarised): from 39 s (40 k-points, bands at 14 k-points) to 3.0 min (128 k-points, bands at 226 k-points) on 16 vCPUs (Intel Xeon), summing to 7.0 min.", "r²SCAN+U+SOC single point with band energies, 2 runs (24 atoms, 40 k-points): 5.2 min (bands at 14 k-points) and 22 min (with a search for the band edges over many further k-points) on 16 vCPUs.", "Together these used 13 vCPU-hours."]}}